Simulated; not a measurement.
{"formula": "NiPdPtSn", "space_group": "P4/nmm", "property": "Bader charges", "method": {"name": "r²SCAN, with Bader's analysis of the density", "program": "our DFT code", "known_error": "In our tests on over 100 crystals, our DFT code's and VASP's mean charges of an element differed by 0.01 e in the median, and by about 0.3 e at most, in perchlorates, where our DFT code's match a calculation with all the electrons."}, "notes": ["A Bader charge is not an oxidation state: in a salt it's usually smaller, and in an alloy it also counts how the atoms share the space.", "Our own script averages the atoms' charges, and gives any maximum of the density on a bond between two like atoms of a non-metal or metalloid to those atoms.", "Electrons between the atoms, as in an electride, count as an atom's unless the density has a maximum there.", "The values leave out spin–orbit coupling."], "structure": {"origin_choice": 2, "cell": {"a": 4.024, "c": 7.437}, "sites": [["Ni", "2a", 0.75, 0.25, 0], ["Pd", "2b", 0.75, 0.25, 0.5], ["Pt", "2c", 0.25, 0.25, 0.2232], ["Sn", "2c", 0.25, 0.25, 0.761]], "relaxed_in": "r²SCAN", "starting_structure": "a calculated one from the Alexandria database"}, "values": {"mean_charges_e": {"Ni": 0.07, "Pd": -0.22, "Pt": -0.72, "Sn": 0.86}, "mean_basin_volumes_Å3": {"Ni": 11.2, "Pd": 15.7, "Pt": 18.4, "Sn": 14.9}}, "ground_state": {"method": "r²SCAN", "program": "our DFT code", "energy_above_hull_meV_per_atom": 89, "magnetic_order": "none"}, "run_times": {"this_property": ["Our DFT code, r²SCAN single point with Bader charges (8 atoms, 720 k-points): 51 s on 4 vCPUs (Intel Xeon)."]}}